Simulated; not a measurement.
{"formula": "Ti2Mn2IrPtAl2", "space_group": "P-4m2", "property": "plasma frequency and Fermi velocity", "method": {"name": "r²SCAN", "program": "Our DFT code and BoltzTraP2 26.3.1", "known_error": "In our tests on 28 metals, its plasma frequencies missed the measured ones by 13% in the median and were mostly too high, most of all in the magnets Fe and FeSn, at 1.7 and 2.6 times the measured."}, "notes": ["BoltzTraP2 interpolated the bands from 100 irreducible k-points. The sums over the Fermi surface are at 300 K, without spin–orbit coupling. The plasma frequency is Drude's, unscreened. All electrons are taken to have one mean free path λ, which isn't calculated. Correlations that make electrons heavier are left out.", "These are the figures of the magnetic order that is given, and can change much with that order.", "The remaining notes are on the crystal's structure and ground state.", "r²SCAN can give a metal moments that are too large, or that the real one lacks, and can choose the wrong order."], "values": {"plasma_frequency_eV": 1.89, "rms_fermi_velocity_1e5_m_per_s": 2.35, "resistivity_times_mean_free_path_1e-16_ohm_m2": 35.6, "lowest_plasma_frequency_eV": 1.68, "highest_plasma_frequency_eV": 1.99, "resistivity_times_mean_free_path_along_best_axis_1e-16_ohm_m2": 35.5, "resistivity_times_mean_free_path_along_worst_axis_1e-16_ohm_m2": 35.6}, "structure": {"cell": {"a": 4.293, "c": 6.101}, "sites": [["Ti", "2g", 0, 0.5, 0.2337], ["Mn", "1a", 0, 0, 0], ["Mn", "1c", 0.5, 0.5, 0.5], ["Ir", "1b", 0.5, 0.5, 0], ["Pt", "1d", 0, 0, 0.5], ["Al", "2g", 0, 0.5, 0.7594]], "relaxed_in": "r²SCAN", "starting_structure": "a calculated one from the Open Quantum Materials Database"}, "ground_state": {"method": "r²SCAN", "program": "our DFT code", "energy_above_hull_meV_per_atom": 28, "magnetic_order": "antiferromagnetic"}, "repeats": [{"of": "a sum over the Fermi surface", "report": ["Fermi surface at 300 K, on the structure that our DFT code relaxed, by BoltzTraP2 on VASP's bands in r²SCAN without spin–orbit coupling.", "The plasma frequency is 1.99 eV in the ab plane and 1.68 along c, with a root mean square of 1.89. The root-mean-square velocity is 2.37 × 10⁵ m/s. On its own k-mesh and at 300 K, this sum has 0.34 states per eV and atom at the Fermi level.", "With one mean free path for all electrons, the resistivity times that path is 35.7 × 10⁻¹⁶ Ω m² in the ab plane and 35.8 along c, with a harmonic mean of 35.7.", "Each run chooses its own uniform k-mesh, which here has 896 points, so part of any difference from another run may be the mesh's."], "run_times": {"this_calculation": ["BoltzTraP2, band interpolation and Boltzmann transport, 2 runs (16 atoms, 12 bands): 5 s (45 irreducible k-points) and 5 s (100 irreducible k-points) on 4 vCPUs (AMD EPYC)."]}}], "notes_on_the_results": {"notes": ["The plasma frequency is 1.99 eV in the ab plane and 1.68 along c, with a root mean square of 1.89. On their own k-mesh, these sums have 0.35 states per eV and atom at the Fermi level.", "The resistivity times λ is 35.5 × 10⁻¹⁶ Ω m² in the ab plane and 35.6 along c, with a harmonic mean of 35.6."]}, "run_times": {"this_property": ["Our DFT code, r²SCAN single point with band energies, 3 runs (16 atoms, 392 k-points, spin-polarised): from 37 s (bands at 100 k-points) to 78 s (bands at 320 k-points) on 16 vCPUs (AMD EPYC), summing to 2.6 min.", "BoltzTraP2, band interpolation and Boltzmann transport, 2 runs (16 atoms, 12 bands): 5 s (45 irreducible k-points) and 5 s (100 irreducible k-points) on 4 vCPUs (AMD EPYC).", "Together these used 43 vCPU-minutes."]}}